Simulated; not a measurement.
{"formula": "Cs2RbCr2Cl7", "space_group": "I4/mmm", "property": "relaxed structure and formation energy", "method": {"name": "r²SCAN+U+rVV10 (U = 1 eV on Cr)", "program": "our DFT code", "known_error": "On oxides and halides with a U in our tests, it missed measured formation enthalpies by 0.03 eV per atom and volumes by 2% on average. Its competing phases and elements may have used any of our builds. Put on one zero, their energies agreed within 0.13 meV per atom in nine of ten, but about one magnetic run in fifty ended in another state."}, "notes": ["A learned potential took the relaxation's first steps, and DFT finished it. No distortion of lower symmetry was looked for, except any that an order of spins or orbitals brings, so the crystal may be unstable against one.", "The hull is built from a list of measured and predicted phases of these elements, in the same method. Most of those were relaxed by a learned potential and then loosely by DFT, which in a few left the potential's cell as it was.", "The energies of the metals with a U, and of O₂, F₂ and Cl₂, each have a shift that is fitted to measured formation enthalpies.", "The states at the Fermi level are averaged over about 0.1 eV.", "A label such as Cl1 counts that element's sites, in the structure's order.", "The formation energy is relative to bcc Cs, bcc Rb, Cr's fitted energy and Cl₂'s fitted energy.", "Our list of phases has no other structure of this formula, so none was compared.", "r²SCAN+U+rVV10 can choose the wrong magnetic order, or give one to a crystal that really has none."], "caution": "Some of these results are doubtful; see the notes after them.", "structure": {"cell": {"a": 5.015, "c": 26.448}, "sites": [["Cs", "4e", 0, 0, 0.1823], ["Rb", "2a", 0, 0, 0], ["Cr", "4e", 0, 0, 0.4068], ["Cl", "2b", 0, 0, 0.5], ["Cl", "4e", 0, 0, 0.3134], ["Cl", "8g", 0, 0.5, 0.0907]], "relaxed_in": "r²SCAN+U+rVV10 (U = 1 eV on Cr)", "before_relaxation": {"source": "a calculated one from the Alexandria database", "space_group": "I4/mmm", "cell": {"a": 5.089, "c": 26.932}, "sites": [["Cs", "4e", 0, 0, 0.1816], ["Rb", "2a", 0, 0, 0], ["Cr", "4e", 0, 0, 0.4075], ["Cl", "2b", 0, 0, 0.5], ["Cl", "4e", 0, 0, 0.3156], ["Cl", "8g", 0, 0.5, 0.0905]]}}, "values": {"formation_energy_eV_per_atom": -1.855, "energy_above_hull_meV_per_atom": 20, "band_gap_eV": 0.0, "states_at_fermi_level_per_eV_per_atom": 0.21, "unenhanced_sommerfeld_coefficient_mJ_per_K2_per_mol_of_atoms": 0.5, "density_g_per_cm3": 3.51, "volume_Å3_per_atom": 27.72, "magnetic_order": "ferromagnetic", "kind_of_order_is_decided_in_this_method": false, "net_moment_μB_per_formula_unit": 8.0, "dimensions_of_bonding": 3, "is_polar": false, "nearest_neighbours_Å": {"Cr–Cl": 2.46, "Cs–Cl": 3.47, "Rb–Cl": 3.47}, "neighbours": {"Cs": "9 Cl (1 at 3.47, 4 at 3.49 and 4 at 3.55 Å)", "Rb": "12 Cl (8 at 3.47 and 4 at 3.55 Å) [RbCl₁₂ cuboctahedron]", "Cr": "6 Cl (1 at 2.46, 1 at 2.47 and 4 at 2.51 Å) [CrCl₆ octahedron]", "Cl1": "2 Cr at 2.46 Å (180° apart) and 4 Rb at 3.55 Å", "Cl2": "1 Cr at 2.47 Å and 5 Cs (1 at 3.47 and 4 at 3.55 Å)", "Cl3": "2 Cr at 2.51 Å (177° apart), 2 Rb at 3.47 Å and 2 Cs at 3.49 Å"}, "lowest_mixture_of_other_formulas": [{"formula": "CsCrCl3", "space_group": "C2/c", "share_of_atoms": 0.417, "formation_energy_eV_per_atom": -1.8, "structure_is_from": "the Materials Project"}, {"formula": "Cs2CrCl4", "space_group": "Cmce", "share_of_atoms": 0.292, "formation_energy_eV_per_atom": -1.952, "structure_is_by_analogy": true}, {"formula": "Rb2CrCl4", "space_group": "Cmce", "share_of_atoms": 0.292, "formation_energy_eV_per_atom": -1.907, "structure_is_from": "the Materials Project"}], "energy_above_that_mixture_meV_per_atom": 20}, "repeats": [{"of": "relaxation and ground state", "report": ["VASP relaxed Cs₂RbCr₂Cl₇ again in r²SCAN+U+rVV10, from our DFT code's structure and magnetic order, with VASP's own PAW files. Our DFT code's values are in brackets.", "It has space group I4/mmm, with a = 5.022 Å (5.015 Å), c = 26.426 Å (26.448 Å), and no atom shifted by more than 0.003 Å within the cell.", "Formation energy: −1.838 eV per atom (−1.855).", "Volume: 27.77 Å³ per atom (27.72).", "Gap: 0.00 eV (0.00).", "Net moment: 8.00 μB per formula unit (8.00).", "Largest site moment: 3.55 μB (3.55).", "VASP's U acts within its atomic spheres, on other orbitals than our DFT code's, so the codes differ more than they would without a U. VASP's fitted energies for Cr and Cl were matched to our DFT code's results, so the formation energies agree partly by construction.", "The repeat ended in the magnetic order that it was started in.", "VASP can't search for the lowest filling of the d orbitals, so it was started from the one that our DFT code found, and kept that. Started from free atoms instead, it finds the same filling."], "run_times": {"this_calculation": ["The learned potential PET-OMat, finite-difference Hessian to precondition DFT's relaxation (12 atoms): 8 s on 4 vCPUs (Intel Xeon)."]}}], "notes_on_the_results": {"notes": ["Through its 6 Cl, Cr shares corners with 5 Cr (Cr–Cl–Cr 177 to 180°). That count leaves out Cs and Rb.", "The magnetic order is undecided, since the lowest states are too close to rank with confidence.", "The Cr ions lie on a symmetry axis and, by a rough count from the net moment, may have their d level partly filled, and no run started from a Jahn–Teller distortion that alternates from ion to ion. So r²SCAN+U+rVV10 could have missed a gap that needs such a distortion, or an order of the orbitals or charges.", "Occupations of the d shells' natural orbitals, out of 1 for each spin, with U = 1 eV on Cr: Cr, majority 0.99 × 3, 0.71, 0.57 and minority 0.13, 0.11, 0.04 × 3.", "The electrons with a U may settle in several states, and this is the lowest that a search found in this cell.", "The crystal comes out as a metal with its U, which suits insulators: a U favours moments, and an order of charges or orbitals that would open a gap can be missed."]}, "run_times": {"relaxation_and_ground_state": ["The learned potential PET-OMat, first guess at the structure, which DFT may not use (12 atoms): 6 s on 4 vCPUs (AMD EPYC).", "Our DFT code, r²SCAN+U+rVV10 single point, 6 runs (12 atoms, spin-polarised): from 13 s (25 k-points, light settings) to 2.2 min (100 k-points, light settings) on 4 vCPUs (Intel Xeon), summing to 3.6 min.", "Our DFT code, r²SCAN+U+rVV10 single point, 12 runs (spin-polarised): from 6 s (12 atoms, 128 k-points, light settings) to 2.5 min (48 atoms, 128 k-points, light settings) on 16 vCPUs, summing to 5.6 min.", "Our DFT code, r²SCAN+U+rVV10 search for the lowest filling of the orbitals, 2 runs (12 atoms, 9 k-points, spin-polarised, light settings): 22 to 69 s each on 4 vCPUs (Intel Xeon).", "Our DFT code, r²SCAN+U+rVV10 relaxation (12 atoms, 128 k-points, spin-polarised, 5 steps): 13 s on 16 vCPUs (Intel Xeon).", "Our DFT code, r²SCAN+U+rVV10 single point with band energies, 2 runs (12 atoms, 256 k-points, spin-polarised): 18 s (bands at 33 k-points) and 19 s (bands at 91 k-points) on 16 vCPUs (Intel Xeon).", "Together these used 2.1 vCPU-hours."]}}